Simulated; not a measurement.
{"formula": "Ca3Ni2P3", "space_group": "Cmcm", "property": "optical response and colour of a metal", "method": {"name": "r²SCAN", "program": "dft", "known_error": "In our tests on 21 metals, its reflectance near 633 nm missed the measured one by 4 percentage points in the median, but by 19 to 28 in copper, TiN and AuAl₂, and in an earlier test by 38 in VN."}, "notes": ["The spectrum is that of independent particles, without local fields or spin–orbit coupling. The free electrons' damping isn't calculated, but taken as 0.1 eV. The transitions between bands are smeared by 0.1 eV, and their lifetimes, which would smooth peaks and dips, are left out.", "A reflectance is a flat surface's at normal incidence, and the colour is that of its mirror reflection in daylight. They and ε are means over polarisations. The film is free-standing and has that mean ε, and the sunlight is AM1.5G. The sphere is far smaller than the wavelength, and a value for a range is a mean over photon energy. The dip is the lowest clear local minimum from 390 to 750 nm, and its place is only rough.", "The lowest plasmon is taken as the first energy at which ε₁ rises through zero with an ε₂ under 2, or under 5 if that zero is sharp. The strongest peak of energy loss can lie far higher. Over 8 eV ε₁ often grazes zero, so the plasmon can be many eV wide, and another zero could have counted. Its energy hasn't been tested against measurement."], "caution": "The crystal's structure or ground state is in some doubt; see the notes after the results.", "structure": {"cell": {"a": 3.986, "b": 10.695, "c": 13.656}, "sites": [["Ca", "4c", 0, 0.1456, 0.25], ["Ca", "8f", 0, 0.4242, 0.1054], ["Ni", "8f", 0, 0.2768, 0.5931], ["P", "4c", 0, 0.8365, 0.25], ["P", "8f", 0, 0.1482, 0.0449]], "relaxed_in": "r²SCAN", "starting_structure": "a calculated one from the Alexandria database"}, "values": {"unscreened_plasma_energy_of_free_electrons_eV": 3.62, "least_unscreened_plasma_energy_over_polarisations_eV": 2.2, "polarisation_of_plasmon_and_onset": "along a", "lowest_plasmon_eV": 15.87, "interband_onset_eV": null, "reflectance_percent": {"450 nm": 26, "550 nm": 29, "633 nm": 32, "650 nm": 33}, "permittivity_at_633_nm": {"ε1": 1.6, "ε2": 6.7}, "dip_in_reflectance": {"wavelength_nm": 460, "reflectance_percent": 26}, "interband_ε2": {"0.5 eV": 31, "0.75 eV": 9.8, "1 eV": 6.9, "1.25 eV": 7.0, "1.5 eV": 13, "2 eV": 6.2, "3 eV": 7.2, "5 eV": 6.1}, "colour_CIELAB": {"L*": 61, "a*": 2, "b*": 2, "C*": 3}, "sunlight_absorbed_by_an_opaque_piece_percent": 58, "daylight_through_a_10_nm_film_percent": 54, "width_of_hyperbolic_range_eV": 0.0, "absorption_of_a_small_sphere_in_water_um2_per_um3": {"400 to 700 nm": 17, "700 to 1350 nm": 12}, "mean_interband_ε2_from_800_to_2500_nm": 11}, "ground_state": {"method": "r²SCAN", "program": "dft", "energy_above_hull_meV_per_atom": 98, "magnetic_order": "none"}, "notes_on_the_results": {"notes": ["The free electrons' plasma energy is 3.62 eV (4.9 along a, 2.2 along b and 3.2 along c). The plasmon is given for light polarised along a, where the crystal conducts best. That polarisation's ε₁ first rises through zero at 1.72 eV, but with an ε₂ of 5.9 that is too damped to count as a plasmon. The lowest zero that is sharp, or has little loss, is the plasmon at 15.87 eV.", "Up to 8 eV, the mean ε₂ of the transitions between bands has local peaks of 13 at 1.5 eV and 8.6 at 3.8 eV. For light polarised along a, the ε₂ of the transitions between bands is already over 1 at 0.3 eV, the lowest energy that is looked at, so no onset is given. A clear window, in which it stays under 1 just above the plasmon, is looked for only where the plasmon lies under 5 eV.", "At 633 nm, by axis, ε is 0.55 + 6.4i along a, 3.6 + 5.1i along b and 0.78 + 8.7i along c. Depending on the polarisation, it reflects 33% along a, 24% along b and 38% along c, a contrast of 14 points.", "Between 0.5 and 5 eV, a small sphere of it in water absorbs with its most prominent peak at 1.98 eV, where its cross-section for each volume is 19 μm² per μm³ and ε is 0.55 + 6.3i for the polarisation that absorbs most. By 5 eV that cross-section has risen further, to 51. The sphere's plasmon needs ε₁ near −3.5 and a small ε₂.", "From 1.01 eV to 1.61 eV, ε₁ is negative for one polarisation and positive for another, and that is the widest of several such stretches. But to count as hyperbolic it has to be larger in size than ε₂ in both, and no such range is 0.05 eV wide. Within that stretch it comes nearest at 1.32 eV, where ε is −6.7 + 6.0i along a, 6.1 + 8.4i along b and 10 + 11i along c.", "The remaining notes are on the crystal's structure and ground state.", "Another structure of this formula, one from Alexandria in space group Cmcm too but with its atoms arranged differently, lies 36 meV per atom below the crystal."]}, "run_times": {"this_property": ["r²SCAN single point with independent-particle optics (16 atoms, 192 k-points, 219 bands, k·p interpolation between the k-points): 5.7 min on 4 vCPUs (Intel Xeon)."]}}